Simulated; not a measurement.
{"formula": "Rb2YbNb2O7", "space_group": "I4/mmm", "property": "optical response and colour of a metal", "method": {"name": "r²SCAN", "program": "dft", "known_error": "In our tests on 21 metals, its reflectance near 633 nm missed the measured one by 4 percentage points in the median, but by 19 to 28 in copper, TiN and AuAl₂, and in an earlier test by 38 in VN."}, "notes": ["The spectrum is that of independent particles, without local fields or spin–orbit coupling. The free electrons' damping isn't calculated, but taken as 0.1 eV. The transitions between bands are smeared by 0.1 eV, and their lifetimes, which would smooth peaks and dips, are left out.", "A reflectance is a flat surface's at normal incidence, and the colour is that of its mirror reflection in daylight. They and ε are means over polarisations. The film is free-standing and has that mean ε, and the sunlight is AM1.5G. The sphere is far smaller than the wavelength, and a value for a range is a mean over photon energy.", "These are the figures of the magnetic order that is given, and can change much with that order. The plasma energy and colour can be far off if the moments are false. Correlation, which makes the electrons of a narrow f band heavier, is left out, so the real plasma energies are probably lower. r²SCAN misplaces the f levels of Yb, so the transitions from or to them are unreliable.", "The lowest plasmon is taken as the first energy at which ε₁ rises through zero with an ε₂ under 2, or under 5 if that zero is sharp. The strongest peak of energy loss can lie far higher.", "The remaining notes are on the crystal's structure and ground state.", "r²SCAN binds trivalent Yb too weakly, by about 0.6 eV for each Yb atom beyond its usual error, and divalent YbCl₂ by 0.4, in our tests against measurement. It also puts Yb's filled 4f levels too high, which narrows the gap of a compound of divalent Yb or closes it.", "Without a U, r²SCAN can turn an insulating oxide or halide with moments into a metal.", "r²SCAN can give a metal moments that are too large, or that the real one lacks, and can choose the wrong order."], "caution": "The crystal's structure or ground state is in some doubt; see the notes after the results.", "structure": {"cell": {"a": 3.992, "c": 22.347}, "sites": [["Rb", "4e", 0, 0, 0.1917], ["Yb", "2a", 0, 0, 0], ["Nb", "4e", 0, 0, 0.4085], ["O", "2b", 0, 0, 0.5], ["O", "4e", 0, 0, 0.3255], ["O", "8g", 0, 0.5, 0.0802]], "relaxed_in": "r²SCAN", "starting_structure": "a calculated one from the Alexandria database"}, "values": {"unscreened_plasma_energy_of_free_electrons_eV": 1.71, "least_unscreened_plasma_energy_over_polarisations_eV": 0.01, "polarisation_of_plasmon_and_onset": "across c", "lowest_plasmon_eV": 1.05, "interband_onset_eV": 0.31, "width_of_clear_window_above_plasmon_eV": 0.0, "reflectance_percent": {"450 nm": 12, "550 nm": 11, "633 nm": 11, "650 nm": 11}, "permittivity_at_633_nm": {"ε1": 3.9, "ε2": 0.56}, "interband_ε2": {"0.5 eV": 1.1, "0.75 eV": 1.3, "1 eV": 0.9, "1.25 eV": 0.65, "1.5 eV": 0.41, "2 eV": 0.53, "3 eV": 0.14, "5 eV": 3.8}, "colour_CIELAB": {"L*": 40, "a*": 0, "b*": -3, "C*": 3}, "sunlight_absorbed_by_an_opaque_piece_percent": 85, "daylight_through_a_10_nm_film_percent": 93, "width_of_hyperbolic_range_eV": 0.44, "absorption_of_a_small_sphere_in_water_um2_per_um3": {"400 to 700 nm": 1.7, "700 to 1350 nm": 4.4}, "mean_interband_ε2_from_800_to_2500_nm": 0.84}, "ground_state": {"method": "r²SCAN", "program": "dft", "energy_above_hull_meV_per_atom": 24, "magnetic_order": "ferromagnetic", "kind_of_order_is_decided_in_this_method": false}, "notes_on_the_results": {"notes": ["The free electrons' plasma energy is 1.71 eV (2.1 across c and 0.0 along c). The plasmon is given for light polarised across c, where the crystal conducts best. With the transitions between bands, the lowest plasmon lies at 1.05 eV, where that polarisation's ε₁ rises through zero and ε₂, with the free electrons' part, is 1.4. By axis, the lowest plasmons are: 1.05 eV across c and 6.88 eV along c.", "Up to 8 eV, the mean ε₂ of the transitions between bands has local peaks of 1.4 at 0.8 eV, 0.51 at 2.0 eV, 6.6 at 5.9 eV and 3.1 at 7.3 eV. For light polarised across c, the ε₂ of the transitions between bands first reaches 1 at 0.31 eV. It is over 1 at the plasmon, so no clear window, in which it would stay under 1, opens there.", "At 633 nm, depending on the polarisation, it reflects 9% across c and 15% along c, a contrast of 6 points.", "Between 0.5 and 5 eV, a small sphere of it in water absorbs with its most prominent peak at 0.72 eV, where its cross-section for each volume is 19 μm² per μm³ and ε is −3.2 + 2.7i for the polarisation that absorbs most. The sphere's plasmon needs ε₁ near −3.5 and a small ε₂.", "From 0.3 eV, the lowest energy that is looked at, to 0.74 eV the crystal is hyperbolic: ε₁ is negative for one polarisation and positive for another, and in both larger in size than ε₂. The loss matters least at 0.34 eV, where ε is −29 + 12i across c and 5.0 + 0.16i along c. Its upper end is set by the negative ε₁, and just beyond it ε is −2.7 + 2.7i across c.", "The remaining notes are on the crystal's structure and ground state.", "Another structure of this formula, one built by analogy with a form of Rb₂LaNb₂O₇, in space group Cmcm, lies 19 meV per atom below the crystal.", "The magnetic order is undecided, since the lowest states are too close to rank with confidence.", "Spin–orbit coupling takes the ground state's density of states at the Fermi level from 0.46 to 0.63 per eV per atom. So large a change may come from a sharp peak, and is then unreliable.", "Spin–orbit coupling takes the ground state's largest spin moment from 0.28 to 0.18 μB."]}, "run_times": {"this_property": ["r²SCAN single point with independent-particle optics (12 atoms, 560 k-points, 70 empty bands, k·p interpolation between the k-points, spin-polarised): 37 min on 16 vCPUs (AMD EPYC)."]}}